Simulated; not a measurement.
{"formula": "La3Mn2Sb3O14", "space_group": "R-3m", "property": "magnetic ordering temperature, exchange couplings and magnons", "method": {"name": "r²SCAN+U (U = 1.7 eV on Mn) fit to collinear orders' energies, with a classical Monte Carlo", "program": "The DFT code and UppASD 6.0.2", "known_error": "On oxides and fluorides with a U it was mostly too low, and came within a quarter of the measured ordering temperature for 7 of 9 in our first test but only 1 of 11 in a second, where it gave 0.1 to 2 times the measured one, and it was far too high for a ferromagnetic iodide."}, "notes": ["These values belong to the calculated collinear order, which may well not be the real one, and another order would have others.", "The couplings are from the energies of collinear orders, with the relaxed crystal held. 13 runs were made, in cells of up to 44 atoms. The k-meshes have 18 to 27 points.", "The model leaves out anisotropy, which can hold a collinear order against a small gain.", "The Curie–Weiss temperature is much rougher than an ordering temperature, and can have the wrong sign where couplings compete.", "A coupling's neighbours are the number of such pairs that an atom of its first site has, on average.", "With the same couplings, quantum spins S would have mean-field and Curie–Weiss temperatures (S + 1)/S times as large as these classical ones.", "With a U the couplings and magnons may still be too strong. Classical spins order too low, which can hide that in the temperature.", "An element's sites are numbered as they come in the structure.", "The values leave out spin–orbit coupling.", "The remaining notes are on the crystal's structure and ground state.", "In our tests on oxides of divalent Mn or Ni, the gap in r²SCAN with a U was mostly too narrow, by up to 1.8 eV.", "r²SCAN+U can choose the wrong magnetic order, or give one to a crystal that really has none."], "caution": "Some of these results are doubtful; see the notes after them.", "values": {"curie_temperature_K": null, "mean_field_temperature_K": null, "curie_weiss_temperature_K": -5.8, "model_keeps_the_order": false, "magnon_bandwidth_meV": null, "mean_spins_with_what_they_induce_μB": {"Mn1": 5.0, "Mn2": 5.0}, "chief_couplings": [{"pair": "Mn1–Mn2", "distance_Å": 5.28, "neighbours": 6, "spins": "opposed", "J_meV": -0.14}, {"pair": "Mn2–Mn2", "distance_Å": 7.37, "neighbours": 6, "spins": "parallel", "J_meV": -0.09}, {"pair": "Mn2–Mn2", "distance_Å": 7.57, "neighbours": 6, "spins": "parallel", "J_meV": -0.02}, {"pair": "Mn1–Mn1", "distance_Å": 7.57, "neighbours": 6, "spins": "parallel", "J_meV": -0.12}]}, "structure": {"cell": {"a": 7.566, "c": 17.813}, "sites": [["La", "9d", 0.5, 0, 0.5], ["Mn", "3a", 0, 0, 0], ["Mn", "3b", 0, 0, 0.5], ["Sb", "9e", 0.5, 0, 0], ["O", "6c", 0, 0, 0.1131], ["O", "18h", 0.1312, 0.8688, 0.6852], ["O", "18h", 0.1472, 0.8528, 0.4415]], "relaxed_in": "r²SCAN+U (U = 1.7 eV on Mn)", "starting_structure": "a calculated one from the Materials Project"}, "ground_state": {"method": "r²SCAN+U", "program": "dft", "energy_above_hull_meV_per_atom": 0, "magnetic_order": "ferrimagnetic", "kind_of_order_is_decided_in_this_method": false}, "notes_on_the_results": {"notes": ["They are fitted to E = −Σ J e·e over pairs of unit vectors, so a positive J favours parallel spins. There are 6 couplings, out to 8.9 Å, which take in those of longer bonds. Of the couplings, 2 are too small to tell from none, and taken as none. The fit misses the energies by 0.02 meV per spin, where those energies span 1.0 meV per spin. One of the orders lies 0.17 meV per spin below the calculated order.", "All of one atom's couplings add up to: Mn1 +0.13, Mn2 +0.17 meV. In such a sum each counts as positive where it favours this order. In the model, parallel spins lie 0.83 meV per spin above this order, with the structure held.", "Cooled in UppASD, the model ends in another collinear order, 0.17 meV per spin below this order. That gain is 69.6% of the cooled state's energy. In that state the Mn1–Mn2 pairs at 5.28 Å that are opposed in this order have a mean cosine of −0.33, and the Mn1–Mn1 pairs at 7.57 Å that are parallel in this order have a mean cosine of −0.33.", "In a classical Monte Carlo (UppASD) the cooled state orders at 0.91 K, against 1.9 K in mean field. Since that state isn't the collinear order that was calculated, neither of its temperatures is given as a value.", "The remaining notes are on the crystal's structure and ground state.", "The magnetic order is undecided, since the lowest states are too close to rank with confidence."]}, "run_times": {"this_property": ["r²SCAN+U single point, 2 runs (22 atoms, 3×3×3 k-mesh, spin-polarised): 13 s each on 4 vCPUs (AMD EPYC).", "r²SCAN+U single point, 11 runs (44 atoms, spin-polarised): from 11 s (25 k-points) to 19 s (18 k-points) on 16 vCPUs (AMD EPYC), summing to 2.6 min.", "UppASD, classical Heisenberg Monte Carlo temperature scan with the model's ground state (2 spins and 15 couplings per cell, supercells of some thousands of spins): 40 s on 16 vCPUs (AMD EPYC).", "Together these used 55 vCPU-minutes."]}}